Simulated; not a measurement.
{"formula": "BaYPdTe3", "space_group": "Cmcm", "property": "plasma frequency and Fermi velocity", "method": {"name": "r²SCAN+rVV10", "program": "The DFT code and BoltzTraP2 26.3.1", "known_error": "In our tests on 28 metals, its plasma frequencies missed the measured ones by 13% in the median and were mostly too high, most of all in the magnets Fe and FeSn, at 1.7 and 2.6 times the measured."}, "notes": ["BoltzTraP2 interpolated the bands from 273 irreducible k-points. The sums over the Fermi surface are at 300 K, without spin–orbit coupling. The plasma frequency is Drude's, unscreened. All electrons are taken to have one mean free path λ, which isn't calculated. Correlations that make electrons heavier are left out."], "structure": {"cell": {"a": 4.357, "b": 15.013, "c": 11.252}, "sites": [["Ba", "4c", 0, 0.2472, 0.25], ["Y", "4a", 0, 0, 0], ["Pd", "4c", 0, 0.5292, 0.25], ["Te", "4c", 0, 0.9261, 0.25], ["Te", "8f", 0, 0.3603, 0.5561]], "relaxed_in": "r²SCAN+rVV10", "starting_structure": "a calculated one from the Alexandria database"}, "values": {"plasma_frequency_eV": 1.97, "rms_fermi_velocity_1e5_m_per_s": 2.94, "resistivity_times_mean_free_path_1e-16_ohm_m2": 38.7, "lowest_plasma_frequency_eV": 1.51, "highest_plasma_frequency_eV": 2.52, "resistivity_times_mean_free_path_along_best_axis_1e-16_ohm_m2": 24.4, "resistivity_times_mean_free_path_along_worst_axis_1e-16_ohm_m2": 61.4}, "ground_state": {"method": "r²SCAN+rVV10", "program": "dft", "energy_above_hull_meV_per_atom": 57, "magnetic_order": "none"}, "notes_on_the_results": {"notes": ["The plasma frequency is 2.52 eV along a, 1.75 along c and 1.51 along b, with a root mean square of 1.97. On their own k-mesh, these sums have 0.53 states per eV and atom at the Fermi level.", "The resistivity times λ is 24.4 × 10⁻¹⁶ Ω m² along a, 49.2 along c and 61.4 along b, with a harmonic mean of 38.7."]}, "run_times": {"this_property": ["r²SCAN+rVV10 single point with band energies, 5 runs (12 atoms, 144 k-points): from 12 s (bands at 48 k-points) to 62 s (bands at 273 k-points) on 16 vCPUs, summing to 3.1 min.", "BoltzTraP2, band interpolation and Boltzmann transport, 3 runs (12 atoms, 6 bands): from 3 s (48 irreducible k-points) to 3 s (273 irreducible k-points) on 4 vCPUs (AMD EPYC), summing to 9 s.", "Together these used 50 vCPU-minutes."]}}